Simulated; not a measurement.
{"series": "Displacing an atom X, bonded to 3 A, in crystals AX2 of the 2H structure, with the kick's direction fixed (random direction 4, along [−0.11 −0.89 1 −0.55], 104° from pointing at a bonded neighbour)", "what_changes": "the crystal", "about": "These values are gathered from the members' own records, and the series may have further members that aren't given here. A pair of members is compared in the methods that have both. The methods disagree on it if two put it in opposite orders, each by more than any stated margin, and it's otherwise too close to tell if one is within that margin. Signs are counted likewise. A percentage is null where the mean size is within the margin. Agreement between methods doesn't show that they're right.", "quantities": [{"quantity": "the threshold displacement energy for any lasting damage, in eV", "methods_and_checks": ["Molecular dynamics in r²SCAN, in VASP, from rest, in cells of about 140 to 200 atoms. The damage may be among any of the crystal's elements, and not only the struck one. In crystals of this sort these thresholds haven't been checked against measurements. In oxides, the same method's least thresholds for O came out 60% and 72% under two measured ones."], "members": [{"member": "S in MoS2", "note": "This is the bulk crystal, in which the next layer stops an atom that would leave a monolayer.", "r²SCAN": 13.7}, {"member": "S in WS2", "note": "This is the bulk crystal, in which the next layer stops an atom that would leave a monolayer.", "r²SCAN": 15.0}, {"member": "Se in WSe2", "note": "This is the bulk crystal, in which the next layer stops an atom that would leave a monolayer. At 11.9 eV the total energy drifted by -0.4 eV, or 3% of the kick.", "r²SCAN": 11.4}]}, {"quantity": "the threshold displacement energy for a vacancy and an interstitial, in eV", "methods_and_checks": ["Molecular dynamics in r²SCAN, in VASP, from rest, in cells of about 140 to 200 atoms. The damage may be among any of the crystal's elements, and not only the struck one. In crystals of this sort these thresholds haven't been checked against measurements. In oxides, the same method's least thresholds for O came out 60% and 72% under two measured ones."], "members": [{"member": "S in MoS2", "note": "This is the bulk crystal, in which the next layer stops an atom that would leave a monolayer.", "r²SCAN": 13.7}, {"member": "S in WS2", "note": "This is the bulk crystal, in which the next layer stops an atom that would leave a monolayer.", "r²SCAN": 15.0}, {"member": "Se in WSe2", "note": "This is the bulk crystal, in which the next layer stops an atom that would leave a monolayer. At 11.9 eV the total energy drifted by -0.4 eV, or 3% of the kick.", "r²SCAN": 11.4}]}, {"quantity": "the energy stored in the relaxed damage that the weakest damaging kick leaves, in eV", "methods_and_checks": ["Single points in VASP, without spin, on the damage that r²SCAN's molecular dynamics left, relaxed in r²SCAN. The members' damage may be of different kinds. These energies haven't been checked against measurements."], "members": [{"member": "S in MoS2", "note": "This is the bulk crystal, in which the next layer stops an atom that would leave a monolayer.", "r²SCAN": 6.68, "PBEsol": 6.13, "RPBE": 6.38, "HSE06": 6.65}, {"member": "S in WS2", "note": "This is the bulk crystal, in which the next layer stops an atom that would leave a monolayer.", "r²SCAN": 7.23, "PBEsol": 6.67, "RPBE": 6.94, "HSE06": 7.2}, {"member": "Se in WSe2", "note": "This is the bulk crystal, in which the next layer stops an atom that would leave a monolayer. At 11.9 eV the total energy drifted by -0.4 eV, or 3% of the kick.", "r²SCAN": 6.83, "PBEsol": 6.24, "RPBE": 6.65, "HSE06": 6.87}], "agreement": {"margin": 0.2, "all methods": {"on_each_member's_sign": {"agree": 3, "disagree": 0}, "on_each_pair's_order": {"agree": 2, "disagree": 0, "too_close_to_tell": 1}}, "PBEsol against r²SCAN": {"on_each_member's_sign": {"agree": 3, "disagree": 0}, "on_each_pair's_order": {"agree": 2, "disagree": 0, "too_close_to_tell": 1}, "mean_difference": -0.567, "mean_absolute_difference_as_percent_of_the_mean_size": 8.2, "mean_absolute_difference_in_changes_between_members_as_percent_of_their_mean_size": 7.3}, "RPBE against r²SCAN": {"on_each_member's_sign": {"agree": 3, "disagree": 0}, "on_each_pair's_order": {"agree": 2, "disagree": 0, "too_close_to_tell": 1}, "mean_difference": -0.257, "mean_absolute_difference_as_percent_of_the_mean_size": 3.7, "mean_absolute_difference_in_changes_between_members_as_percent_of_their_mean_size": 21.8}, "HSE06 against r²SCAN": {"on_each_member's_sign": {"agree": 3, "disagree": 0}, "on_each_pair's_order": {"agree": 2, "disagree": 0, "too_close_to_tell": 1}, "mean_difference": -0.00667, "mean_absolute_difference_as_percent_of_the_mean_size": 0.5, "mean_absolute_difference_in_changes_between_members_as_percent_of_their_mean_size": 12.7}}}]}